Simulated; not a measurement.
{"reaction": "[MoCl₅(H₂O)] + e⁻ ⇌ [MoCl₅(H₂O)]⁻", "what": "Reduction of Mo(V) with 5 × chloride, at a net charge of 0, to Mo(IV), with no proton", "ligand": {"name": "chloride", "as_a_neutral_molecule": "HCl", "SMILES_without_its_movable_protons,_and_with_its_donors_numbered": "[Cl-:1]"}, "about": "An equilibrium in water at 25 °C and infinite dilution, of the sort that decides what wet etches, cleans and polishes dissolve and keep in solution. A complex here has one central atom, and is given in its lowest form found, with whatever number of bound waters that has. Ions and ligands are crossed to fill series, so many of these species would really precipitate, polymerise or react further, or form too slowly to be seen, and none of that is considered.", "series": ["Reduction of M(V) with 5 × chloride, at a net charge of 0, to M(IV), with no proton", "Reduction of Mo(V) with 5 × L, at a net charge of 0, to Mo(IV), with no proton", "Reduction of Mo(V) with n × chloride, at a net charge of 0, to Mo(IV), with no proton", "Reduction of Mo(V) with 5 × chloride, at a net charge of q, to Mo(IV), with no proton"], "method": {"solvent": "There are two models of the water, both inside a continuum. The fuller one gives each solute 12 explicit outer waters, beyond any that are bound to its centre. The other has no outer waters. The continuum has no hydrogen bonds, and hydrates small or highly charged ions too weakly, so without outer waters a reaction that neutralises charge is often too favourable by many powers of ten.", "structures": "The learned potential OrbMol-v2, with a cheap continuum and corrections from DFT, searched the number of bound waters, the donors, the protons' places, the shape and the conformation. The lowest forms were then relaxed in B3LYP-D4 by PySCF, in C-PCM water with SMD's radii, with def2-SVP on H to F, def2-TZVP on heavier atoms (less the main groups' f functions), and diffuse functions on N, chalcogens and halogens. They were ranked by their free energy in ωB97M-V, the main method, less 8 kJ/mol for each bound water, which is our estimate of its gain from outer waters. The lowest was given outer waters, as were any close second and any likely form with one or two more bound waters, which may last only among outer ones. The lowest of those was then taken, by that method and the potential's vibrations, or by DFT's own where those were in doubt. It's used in every method. The model with no outer waters uses the form from which that cluster was begun, which needn't be its own lowest. Except under its clusters, a species is described below as it is with no outer waters.", "outer_waters": "The learned potential searched about 250 arrangements of the outer waters on that form, and B3LYP-D4 relaxed the whole of the likeliest cluster in which the solute keeps its protons and ligands. Its vibrations are from one-sided differences of DFT's forces, less the potential's estimate of their anharmonic error. A solute X has the chemical potential of X(H₂O)₁₂, less that of (H₂O)₁₂ at a twelfth of the liquid's concentration. One minimum so stands for the liquid's many arrangements. Bound waters may come off as it relaxes, which leaves more than 12 outer ones, and those further ones are subtracted at water's own chemical potential. The solute's conformation isn't searched again among the waters, so it may keep an inner hydrogen bond that they would really open. A free ligand, or an ion with only water's ligands, usually has the mean of two or three independent searches. Any CCSD(T) value with outer waters is ωB97M-V's, plus what CCSD(T) changes in the reaction without them, in which each proton is for this counted as H₃O⁺ less H₂O. There is none if a species has another form among the waters.", "free_energies": "All methods share the terms for nuclear motion: a rigid rotor with B3LYP-D4's unscaled harmonic vibrations, from differences of its forces, with Grimme's free-rotor entropy for modes under about 100 cm⁻¹. Small imaginary wavenumbers, which waters' nearly free turns often give, count as real. The terms include the spin's multiplicity and the symmetry number, which for a complex and its clusters is that of its donors on the nearest ideal polyhedron, halved if it's chiral and its ligand isn't. A linear complex has the whole molecule's, if that is larger. Other forms, conformers and orbital degeneracy aren't counted. Solutes are at 1 mol/L, and water is the pure liquid.", "stand_ins": "So it searched again, with a closed-shell element standing in for the centre, for the outer waters of [MoCl₅(H₂O)], and for the forms and outer waters of [MoCl₅(H₂O)]⁻. DFT relaxed both results with the real element, and the second was taken if it was clearly lower or a new form.", "energies": "Final energies are single points by PySCF, in the def2-TZVPD basis with density fitting, in SMD's continuum of water at 25 °C, with SMD18's radii for Br and I and at least 2 Å for each metal. Elements past Kr have def2's scalar-relativistic core potentials, and there is no other relativity, no spin–orbit coupling and no counterpoise correction. The second continuum is C-PCM, with 1.2 times the van der Waals radii (1.32 Å for H, and at least 2.4 Å for metals) and no surface tensions. The values in a vacuum are on the same structures. There most ions with two or more negative charges don't bind their last electrons, which only the basis holds in. Open shells are unrestricted. Several fillings of the centre's open shell were tried where its levels lie close.", "water": "With outer waters, a water molecule's chemical potential is the step from (H₂O)₁₂ to (H₂O)₁₃, by the means of about 16 searches of each. Without them, it's that of one molecule in the continuum, at 55.34 mol/L.", "protons": "With outer waters, the proton's chemical potential is calculated, as the step from (H₂O)₁₂ to H⁺(H₂O)₁₂. Without them it isn't calculated: its hydration free energy is −1112.5 kJ/mol, which Tissandier and colleagues derived from measurements (as given by Kelly, Cramer and Truhlar, J. Phys. Chem. B 111, 408).", "electrons": "The electron is at the standard hydrogen electrode, with H₂ gas at 1 bar calculated in the same method.", "properties": "Charges, spins and Wiberg's bond orders are of ωB97M-V's orbitals in SMD, in intrinsic atomic orbitals that are built on the free atoms' Hartree–Fock orbitals. The frontier levels are that calculation's too, where the lowest empty one is often a diffuse state, and the dipole is about the centre of mass.", "tests": "Of 464 species that were searched again with twice the starts, 13 came out over 14 kJ/mol lower with outer waters, which is 2.5 powers of ten in a constant, and 13 as much higher. The largest fall was 25 kJ/mol. Of 925 searches of outer waters on ions that had several, 1 ended over 25 kJ/mol above their middle one, or the lower of two. Such a stray is left out, but wouldn't be noticed in a complex with a ligand, which nearly always has only one. In 189 reactions with no outer waters, ωB97M-V/def2-QZVPPD was 2.9 kJ/mol from the main method on average (4.2% of their free energies' mean size). In 189 reactions with no outer waters, ωB97M-V by Psi4 was 0.9 kJ/mol from the main method on average (1.3% of their free energies' mean size).", "runs": "The runs below include those on rival forms, whose warnings needn't apply to the forms that are used."}, "doubts": ["Some of these results are doubtful; see the notes after them."], "results": [{"model": "with 12 outer waters", "equation": "[MoCl₅(H₂O)] + e⁻ ⇌ [MoCl₅(H₂O)]⁻", "known_error": "Against 76 potentials that were measured, or follow from measured constants, ωB97M-V's values with 12 outer waters were 0.20 V off on average (34% of their mean size), with a mean error of +0.12. The other methods' average misses were: PBE0-D3(BJ) 0.19, r²SCAN-D4 0.31, CCSD(T) 0.08 (on 12). Between like-charged cases that differ only in the ion or the ligand, the 104 changes were off by 35% of their measured mean size, and 96% of the 83 of 0.2 V or more had the right sign. Within one oxidation state, the 46 changes were off by 14% of their measured mean size, and 100% of the 35 of 0.2 V or more had the right sign. The check of ωB97M-V, whose marks were 0.3 V, 50% and 85%, was passed. For the 5 with this case's charges, the mean error was +0.05, with a standard deviation of 0.33. For the 6 with this ligand, the mean error was +0.02, with a standard deviation of 0.19. Too few have this ion to give an error for those.", "scatter": "Independent searches of one solute's outer waters scatter by about 6 kJ/mol, which here is a standard deviation of about 0.08 in the value.", "standard potential against the hydrogen electrode, in V": {"ωB97M-V": 1.97, "PBE0-D3(BJ)": 1.6, "r²SCAN-D4": 1.23}, "agreement": "The 3 methods agree in sign, and span 0.74, or 38% of ωB97M-V's value. They share the structures and the model of the water, whose errors aren't in that spread."}, {"model": "with no outer waters", "equation": "[MoCl₅(H₂O)] + e⁻ ⇌ [MoCl₅(H₂O)]⁻", "known_error": "Against 76 potentials that were measured, or follow from measured constants, ωB97M-V's values with no outer waters were 0.47 V off on average (83% of their mean size), with a mean error of +0.43. The other methods' average misses were: PBE0-D3(BJ) 0.36, r²SCAN-D4 0.27, LC-ωPBE-D3(BJ) 0.44, CCSD(T) 0.29 (on 12). Between like-charged cases that differ only in the ion or the ligand, the 104 changes were off by 29% of their measured mean size, and 99% of the 83 of 0.2 V or more had the right sign. Within one oxidation state, the 46 changes were off by 18% of their measured mean size, and 100% of the 35 of 0.2 V or more had the right sign. The check of ωB97M-V, whose marks were 0.3 V, 50% and 85%, was missed. For the 5 with this case's charges, the mean error was +0.32, with a standard deviation of 0.23. For the 6 with this ligand, the mean error was +0.51, with a standard deviation of 0.38. Too few have this ion to give an error for those.", "standard potential against the hydrogen electrode, in V": {"ωB97M-V": 2.03, "PBE0-D3(BJ)": 1.56, "r²SCAN-D4": 1.27, "LC-ωPBE-D3(BJ)": 2.02}, "agreement": "The 4 methods agree in sign, and span 0.76, or 37% of ωB97M-V's value. They share the structures and the model of the water, whose errors aren't in that spread.", "in_another_continuum": {"ωB97M-V in C-PCM": 2.18}}], "free_energy's_parts_kJ_per_mol, with H₂ as the reductant": {"ωB97M-V energy in a vacuum": 1112.9, "ωB97M-V SMD solvation": -175.4, "the protons' cited hydration": -1112.5, "B3LYP-D4 nuclear motion, with spin and symmetry": -20.7, "total with no outer waters": -195.7, "ωB97M-V change to the model with outer waters": 5.5, "total with 12 outer waters": -190.2}, "species": [{"species": "[MoCl₅(H₂O)]", "spin": "doublet", "spins_tried": ["doublet"], "ωB97M-V_⟨S²⟩": 0.758, "coordination_number": 6, "shape": "octahedral", "opposite_each_other": ["Cl and Cl", "Cl and Cl", "Cl and H₂O"], "bonds_to_the_centre": [{"donor": "Cl", "B3LYP-D4_lengths_Å": [2.277, 2.298, 2.303, 2.345, 2.348], "ωB97M-V_bond_orders": [0.99, 0.94, 0.92, 0.79, 0.78]}, {"donor": "H₂O", "B3LYP-D4_lengths_Å": [2.193], "ωB97M-V_bond_orders": [0.3]}], "ωB97M-V_charges_e": {"Mo": 1.29, "Cl, on average": -0.3, "H₂O": 0.22}, "ωB97M-V_spin_on_the_centre": 0.9, "most_positive_proton": {"on": "O", "ωB97M-V_charge_e": 0.454, "B3LYP-D4_bond_length_Å": 0.974}, "ωB97M-V_levels_eV": {"highest filled": -10.129, "lowest empty": -3.371}, "ωB97M-V_dipole_D": 7.0, "ωB97M-V_SMD_solvation_energy_kJ_per_mol": -51.1, "B3LYP-D4_zero_point_energy_kJ_per_mol": 81.9, "symmetry_number": 4, "searched": {"relaxations by the learned potential": 176, "constitutions ranked by DFT": 4, "forms that DFT began to relax": 5}, "B3LYP-D4_harmonic_wavenumbers_cm⁻¹": "80 86 105 150 155 158 168 182 187 218 279 300 330 347 359 381 433 704 1592 3701 3779", "B3LYP-D4_atoms_Å": "Mo 0.000 0.000 0.000; Cl -1.287 0.498 1.900; Cl 1.302 1.847 0.416; Cl -0.981 -2.082 -0.098; Cl -1.481 1.022 -1.396; Cl 1.420 -0.591 -1.770; O 1.430 -0.993 1.334; H 2.017 -1.698 1.006; H 1.183 -1.226 2.247", "its_clusters_with_outer_waters": [{"hydrogen_bonds_given_to_the_outer_waters": 2, "hydrogen_bonds_taken_from_them": 1, "ωB97M-V_charge_on_them_e": 0.28, "B3LYP-D4_bonds_to_the_centre_Å": {"Cl": [2.328, 2.332, 2.335, 2.341, 2.368], "H₂O": [2.009]}, "ωB97M-V_chemical_potential_less_that_with_no_outer_waters_kJ_per_mol": -15.9}], "the_first_cluster's_B3LYP-D4_atoms_Å": "Mo 0.000 0.000 0.000; Cl -0.879 -2.121 -0.383; Cl -1.130 0.116 2.047; Cl 1.288 -0.113 -1.944; Cl -1.765 1.008 -1.142; Cl 0.972 2.107 0.470; O 1.530 -0.851 0.985; H 2.158 -1.587 0.597; H 1.853 -0.576 1.931; O 3.108 -2.607 4.462; H 2.762 -1.752 4.107; H 2.339 -3.071 4.828; O 5.124 -1.987 6.255; H 5.359 -2.806 6.717; H 4.393 -2.242 5.642; O 7.242 -0.920 4.816; H 6.511 -1.322 5.342; H 7.086 -1.245 3.901; O 4.851 -0.863 -1.211; H 4.227 -1.517 -0.813; H 4.685 -0.893 -2.166; O 6.388 -1.636 2.254; H 5.802 -0.840 2.275; H 6.837 -1.598 1.376; O 3.129 -2.575 0.099; H 3.603 -2.993 0.890; H 2.708 -3.297 -0.394; O 4.417 -3.520 2.175; H 5.186 -2.894 2.207; H 3.902 -3.302 2.986; O 4.347 1.559 0.012; H 4.477 0.717 -0.487; H 3.390 1.721 -0.008; O 6.506 1.674 4.328; H 6.090 2.052 5.118; H 6.804 0.766 4.599; O 2.427 -0.239 3.265; H 3.333 0.147 3.050; H 1.931 0.450 3.734; O 4.790 0.573 2.508; H 5.349 1.124 3.108; H 4.688 1.044 1.642; O 7.393 -1.438 -0.315; H 6.511 -1.266 -0.726; H 7.686 -2.282 -0.691"}, {"species": "[MoCl₅(H₂O)]⁻", "spin": "triplet", "spins_tried": ["triplet", "singlet"], "ωB97M-V_⟨S²⟩": 2.014, "coordination_number": 6, "shape": "octahedral", "opposite_each_other": ["Cl and Cl", "Cl and Cl", "Cl and H₂O"], "bonds_to_the_centre": [{"donor": "Cl", "B3LYP-D4_lengths_Å": [2.38, 2.381, 2.385, 2.386, 2.386], "ωB97M-V_bond_orders": [0.71, 0.71, 0.71, 0.7, 0.7]}, {"donor": "H₂O", "B3LYP-D4_lengths_Å": [2.229], "ωB97M-V_bond_orders": [0.27]}], "ωB97M-V_charges_e": {"Mo": 1.25, "Cl, on average": -0.48, "H₂O": 0.18}, "ωB97M-V_spin_on_the_centre": 1.84, "most_positive_proton": {"on": "O", "ωB97M-V_charge_e": 0.44, "B3LYP-D4_bond_length_Å": 0.973}, "ωB97M-V_levels_eV": {"highest filled": -8.98, "lowest empty": -2.028}, "ωB97M-V_dipole_D": 8.67, "ωB97M-V_SMD_solvation_energy_kJ_per_mol": -226.5, "B3LYP-D4_zero_point_energy_kJ_per_mol": 80.3, "symmetry_number": 4, "searched": {"relaxations by the learned potential": 704, "constitutions ranked by DFT": 16, "forms that DFT began to relax": 23}, "B3LYP-D4_harmonic_wavenumbers_cm⁻¹": "57 82 94 129 143 145 160 169 170 180 253 294 297 299 323 346 491 681 1610 3715 3786", "B3LYP-D4_atoms_Å": "Mo 0.000 0.000 0.000; Cl -2.216 0.060 -0.881; Cl 0.843 -1.223 -1.865; Cl 0.446 2.106 -1.018; Cl -0.538 -1.983 1.213; Cl 2.121 0.064 1.078; O -0.776 1.157 1.740; H -1.626 1.610 1.598; H -0.882 0.657 2.568", "its_clusters_with_outer_waters": [{"hydrogen_bonds_given_to_the_outer_waters": 2, "hydrogen_bonds_taken_from_them": 6, "ωB97M-V_charge_on_them_e": 0.04, "B3LYP-D4_bonds_to_the_centre_Å": {"Cl": [2.372, 2.375, 2.411, 2.438, 2.461], "H₂O": [2.022]}, "ωB97M-V_chemical_potential_less_that_with_no_outer_waters_kJ_per_mol": -17.4}], "the_first_cluster's_B3LYP-D4_atoms_Å": "Mo 0.000 0.000 0.000; Cl -1.731 -0.898 -1.501; Cl 1.694 -0.400 -1.616; Cl -0.478 2.175 -0.818; Cl 0.386 -2.234 0.896; Cl 1.581 0.906 1.580; O -1.411 0.201 1.434; H -2.341 -0.244 1.446; H -1.211 0.535 2.372; O -1.818 -4.411 -4.799; H -1.544 -4.266 -3.863; H -2.315 -5.243 -4.782; O -2.670 -5.363 -0.471; H -3.495 -5.498 -0.961; H -2.058 -4.926 -1.114; O -1.034 -3.962 -2.178; H -1.268 -3.040 -1.950; H -0.047 -3.978 -2.116; O -0.239 -1.720 4.187; H 0.118 -1.858 3.291; H -1.074 -2.253 4.197; O -2.565 -3.192 4.109; H -2.664 -3.327 3.136; H -3.320 -2.639 4.361; O -3.726 -0.865 1.557; H -4.176 -0.503 0.757; H -3.534 -1.821 1.397; O -3.453 2.658 0.933; H -2.522 2.530 0.686; H -3.535 2.244 1.825; O -2.636 -3.342 1.363; H -2.761 -4.102 0.738; H -1.745 -3.003 1.151; O -1.050 0.818 3.919; H -0.715 -0.093 4.151; H -0.322 1.432 4.100; O -3.798 1.321 3.384; H -3.936 0.469 2.925; H -2.887 1.241 3.732; O 1.711 -3.730 -2.088; H 1.766 -2.778 -1.884; H 2.121 -4.165 -1.325; O -4.550 0.614 -0.609; H -4.210 1.403 -0.120; H -3.786 0.319 -1.137"}], "notes_on_the_results": {"doubts": ["[MoCl₅(H₂O)]: Other clusters with outer waters were dropped as DFT relaxed them (in 3 attempts, a hydroxide or hydronium ion split off), so any that lasted may be untypical."]}, "run_times": ["a search by a learned potential (OrbMol-v2, with a cheap continuum), with single points and forces by B3LYP-D4 in C-PCM water in PySCF, 3 runs (12 atoms): 109 to 256 s each on 8 vCPUs (AMD EPYC).", "relaxation of the likeliest forms by B3LYP-D4 in C-PCM water, in PySCF, 5 runs (12 atoms): 370 to 1,248 s each on 8 vCPUs (AMD EPYC, Intel Xeon).", "a search by a learned potential (OrbMol-v2, with a cheap continuum), with single points by B3LYP-D4 in C-PCM water in PySCF (3 atoms): 18 s on 8 vCPUs (AMD EPYC).", "relaxation of the likeliest forms by B3LYP-D4 in C-PCM water, in PySCF (3 atoms): 17 s on 4 vCPUs (AMD EPYC).", "vibrations by B3LYP-D4 in C-PCM water, in PySCF, 2 runs (2 to 3 atoms): 5 to 7 s each on 4 vCPUs (AMD EPYC).", "def2-TZVPD single points in PySCF, in four functionals in SMD water, and in ωB97M-V also in C-PCM and a vacuum, 8 runs (2 to 9 atoms): 5 to 491 s each on 4 vCPUs (AMD EPYC, Intel Xeon).", "vibrations by B3LYP-D4 in C-PCM water, in PySCF, 2 runs (9 atoms): 141 to 175 s each on 16 vCPUs (AMD EPYC, Intel Xeon).", "a search of outer waters by a learned potential (OrbMol-v2, with a cheap continuum), 2 runs (45 atoms): 656 to 662 s each on 32 vCPUs (AMD EPYC).", "relaxation with outer waters by B3LYP-D4 in C-PCM water, in PySCF, 4 runs (45 atoms): 1,901 to 8,823 s each on 16 vCPUs (AMD EPYC, Intel Xeon).", "a search of outer waters by a learned potential (OrbMol-v2, with a cheap continuum), with a closed-shell stand-in for the centre, 2 runs (45 atoms): 885 to 1,137 s each on 32 vCPUs (AMD EPYC).", "vibrations with outer waters by B3LYP-D4 in C-PCM water, in PySCF, 6 runs (45 atoms): 1,352 to 2,121 s each on 32 vCPUs (AMD EPYC, Intel Xeon).", "def2-TZVPD single points in PySCF, in three functionals in SMD water, 2 runs (45 atoms): 1,338 to 1,449 s each on 16 vCPUs (AMD EPYC).", "a search by a learned potential (OrbMol-v2, with a cheap continuum and a closed-shell stand-in for the centre), with single points and forces by B3LYP-D4 in C-PCM water in PySCF, 2 runs (12 atoms): 169 to 210 s each on 8 vCPUs (AMD EPYC).", "relaxation by B3LYP-D4 in C-PCM water, in PySCF (2 atoms): 17 s on 4 vCPUs (AMD EPYC)."]}